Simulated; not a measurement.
{"formula": "AgAu2F12", "space_group": "P-1", "property": "electronic permittivity and Born charges", "method": {"name": "HSE06 perturbation theory, with the ions held, on the structure from r²SCAN+rVV10, in its magnetic order", "program": "dft", "known_error": "In our tests of HSE06 on 15 magnetic insulators, beside four in which it gave no value or didn't finish, the electronic permittivity was typically 6% from the measured one, and no crystal's mean error was much over 10%, except in two compounds of Eu, whose values were 20 and 51% too high, but no tested crystal was made of layers or chains or had a moment on a 4d or 5d metal."}, "notes": ["The indices and the reflectance, at normal incidence, hold well below the gap and above the vibrations, and the polarisability is by Clausius and Mossotti's relation. A single permittivity is a mean over directions, and the single index and the reflectance follow from the mean electronic permittivity. The principal indices are listed lowest first, and the birefringence is their spread.", "Tensors have x along a and y in the plane of a and b, and a Born tensor is that of the atom at its site's listed position, with a row for each direction of the field. An element's sites are numbered in the structure's order.", "The structure's stability wasn't tested in HSE06.", "The values leave out spin–orbit coupling.", "The remaining notes are on the crystal's structure and ground state.", "Without a U, the gap in r²SCAN+rVV10 of a compound with moments on an open d shell can be several times too narrow.", "r²SCAN+rVV10 can choose the wrong magnetic order, or give one to a crystal that really has none."], "caution": "Some of these results are doubtful; see the notes after them.", "structure": {"cell": {"a": 5.028, "b": 5.385, "c": 8.363, "alpha": 75.94, "beta": 90.12, "gamma": 68.28}, "sites": [["Ag", "1a", 0, 0, 0], ["Au", "2i", 0.2489, 0.5201, 0.742], ["F", "2i", 0.1484, 0.2532, 0.2817], ["F", "2i", 0.1872, 0.2826, 0.6279], ["F", "2i", 0.2078, 0.2806, 0.9515], ["F", "2i", 0.2981, 0.7523, 0.5477], ["F", "2i", 0.317, 0.755, 0.8698], ["F", "2i", 0.3465, 0.7084, 0.2247]], "relaxed_in": "r²SCAN+rVV10", "starting_structure": "a guess, made by putting other elements into another crystal's structure, and relaxing or resizing it with learned potentials"}, "values": {"electronic_permittivity": 3.05, "refractive_index": 1.75, "principal_refractive_indices": [1.683, 1.765, 1.793], "birefringence": 0.11, "reflectance_below_the_gap": 0.074, "electronic_polarisability_Å3_per_formula_unit": 19.7, "electronic_permittivity_tensor": [[3.01, 0.04, -0.14], [0.04, 3.2, 0], [-0.14, 0, 2.95]], "born_charges_e": [{"site": "Ag", "mean": 2.59, "tensor": [[2.54, 0.25, -0.1], [-0.02, 3.22, 0.11], [-0.76, -0.08, 2.03]]}, {"site": "Au", "mean": 3.2, "tensor": [[3.18, -0.07, -0.43], [0.15, 3.18, -0.02], [0.28, 0.17, 3.26]]}, {"site": "F1", "mean": -0.66, "tensor": [[-0.99, 0.49, -0.01], [0.45, -0.63, -0.03], [-0.16, 0.09, -0.36]]}, {"site": "F2", "mean": -0.53, "tensor": [[-0.38, -0.22, -0.1], [-0.35, -0.7, -0.31], [-0.21, -0.38, -0.51]]}, {"site": "F3", "mean": -1.01, "tensor": [[-0.96, -0.61, 0.73], [-0.57, -0.83, 0.68], [0.68, 0.65, -1.24]]}, {"site": "F4", "mean": -0.5, "tensor": [[-0.35, -0.16, 0.35], [-0.14, -0.34, 0.29], [0.21, 0.19, -0.79]]}, {"site": "F5", "mean": -0.97, "tensor": [[-0.46, -0.21, -0.19], [-0.14, -1.56, -0.88], [-0.15, -0.86, -0.87]]}, {"site": "F6", "mean": -0.84, "tensor": [[-1.29, 0.65, -0.3], [0.61, -0.72, 0.21], [-0.27, 0.17, -0.49]]}]}, "ground_state": {"method": "r²SCAN+rVV10", "program": "dft", "energy_above_hull_meV_per_atom": 0, "magnetic_order": "antiferromagnetic", "kind_of_order_is_decided_in_this_method": false}, "notes_on_the_results": {"notes": ["Light that passes straight through the layers has indices of 1.732 and 1.792, which differ by 0.060.", "Where the gap without exact exchange is narrow or closed, as it is here, HSE06's electronic permittivity can be far off.", "The remaining notes are on the crystal's structure and ground state.", "The magnetic order is undecided, since the lowest states are too close to rank with confidence.", "The gap depends on the order: in r²SCAN+rVV10 and on the same k-points, another state, with a net moment of 1.0 μB per formula unit, has a gap that is 0.06 eV narrower."]}, "run_times": {"this_property": ["HSE06 single point (30 atoms, 24 k-points, spin-polarised): 1.9 min on 16 vCPUs (AMD EPYC).", "HSE06 DFPT permittivity and Born charges with their ground state (30 atoms, 24 k-points, spin-polarised): 85 min on 32 vCPUs (AMD EPYC).", "Together these used 46 vCPU-hours."]}}